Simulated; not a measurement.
{"formula": "LaV2O6(IO3)", "space_group": "Pbcm", "property": "point defect", "of": {"defect": "Mo on V's site", "site": ["V", "4d", 0.1789, 0.7711, 0.25]}, "method": {"name": "HSE06 supercell at one k-point, with the atoms held where r²SCAN left them after a search in PBEsol, and corrected for its size", "program": "VASP 6.6.1, with our DFT code for the band gap and the permittivities, and pydefect 0.10.1 for the correction"}, "notes": ["Charges from +1 to −1 were calculated, in a supercell of 104 atoms whose images lie 10.2 Å apart. There, at one mean-value k-point, away from Γ, VASP relaxed eleven defect structures with PBEsol, and then, with r²SCAN, the best at each charge that the defect held. A relaxation stops, often at its first step in the second functional, once it is predicted to gain under 4 meV more in the first or 8 meV in the second, and that gain is counted. One that runs out of steps may have up to 50 meV left. The size correction (after Kumagai and Oba) uses a static permittivity of 12 to 22 by axis. Of two sites it is on the one that is lowest at a charge of +1, by 0.21 eV in PBEsol. Its other charges were started only there, and on another site its levels may differ.", "The remaining notes are on the crystal's structure and ground state.", "In our tests on thirteen oxides of pentavalent V, the gap in r²SCAN was from 13% narrower than the measured one to 30% wider, and more often wider."], "caution": "Some of these results are doubtful; see the notes after them.", "structure": {"cell": {"a": 7.105, "b": 14.63, "c": 7.285}, "sites": [["La", "4d", 0.1521, 0.0485, 0.25], ["V", "4c", 0.4726, 0.25, 0], ["V", "4d", 0.1789, 0.7711, 0.25], ["I", "4d", 0.2961, 0.4421, 0.25], ["O", "4c", 0.7442, 0.25, 0], ["O", "4d", 0.0095, 0.6951, 0.25], ["O", "4d", 0.0833, 0.8735, 0.25], ["O", "4d", 0.4619, 0.7768, 0.25], ["O", "4d", 0.4773, 0.9953, 0.25], ["O", "8e", 0.1761, 0.5082, 0.0718], ["O", "8e", 0.3404, 0.1591, 0.0416]], "relaxed_in": "r²SCAN", "starting_structure": "a measured one from the Crystallography Open Database"}, "values": {"stable_charges": null, "transition_levels": null}, "ground_state": {"method": "r²SCAN", "program": "our DFT code", "energy_above_hull_meV_per_atom": 0, "magnetic_order": "none"}, "notes_on_the_results": {"notes": ["VASP then ran HSE06 on three of the defect's structures and on the perfect cell, with the atoms held. Those are the states that were stable in r²SCAN or might become so, with any other spin that lay lowest in PBEsol but that neither of the two could hold, and the hybrid hasn't tested any other charge. The valence-band top is the perfect cell's highest level, moved by r²SCAN's step from its k-point to the true top, and the gap of 4.0 eV is HSE06's by our DFT code. These values leave out spin–orbit coupling, which hardly changes the ground state's gap.", "Its levels in HSE06 aren't settled, since not every run finished soundly.", "Counting from the valence-band top, the study from r²SCAN's energies, in the same gap, has (+1/0) at 3.05 eV.", "These further numbers aren't settled. By HSE06's own states, at +1 and 0, (+1/0) lies 0.85 eV below the conduction-band bottom."], "on_the_method": {"known_error": "Twenty donors' levels were 0.13 eV from measured ones on average, but the eight deeper than 0.1 eV were 0.3 off and the worst 1.2."}}, "run_times": {"this_property": ["Our DFT code, r²SCAN single point (52 atoms, 18 k-points): 28 s on 4 vCPUs (AMD EPYC).", "Our DFT code, HSE06 single point with band energies (52 atoms, 18 k-points, bands at 1 k-point): 7.7 min on 32 vCPUs (AMD EPYC).", "Our DFT code, r²SCAN single point with band energies (52 atoms, 24 k-points, bands at 4 k-points): 16 s on 16 vCPUs (AMD EPYC).", "Our DFT code, r²SCAN DFPT Γ-point phonons, permittivity and Born charges with their ground state (52 atoms, 24 k-points, further k-points of its own for the field's response): 6.4 min on 16 vCPUs (AMD EPYC).", "pydefect, finite-size charge corrections, 12 runs: 2 to 3 s each on 4 vCPUs, summing to 26 s.", "Its runs, timed or not, include those on the perfect crystal, and the semilocal search for the defect's structures."]}}